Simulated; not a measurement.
{"formula": "BaBi2CuS4", "space_group": "Cmcm", "property": "plasma frequency and Fermi velocity", "method": {"name": "r²SCAN+rVV10", "program": "The DFT code and BoltzTraP2 26.3.1", "known_error": "In our tests on 28 metals, its plasma frequencies missed the measured ones by 13% in the median and were mostly too high, most of all in the magnets Fe and FeSn, at 1.7 and 2.6 times the measured."}, "notes": ["BoltzTraP2 interpolated the bands from 258 irreducible k-points. The sums over the Fermi surface are at 300 K, without spin–orbit coupling. The plasma frequency is Drude's, unscreened. All electrons are taken to have one mean free path λ, which isn't calculated. Correlations that make electrons heavier are left out."], "caution": "Some of these results are doubtful; see the notes after them.", "structure": {"cell": {"a": 4.369, "b": 12.823, "c": 13.891}, "sites": [["Ba", "4c", 0, 0.1178, 0.25], ["Bi", "8f", 0, 0.3728, 0.0515], ["Cu", "4c", 0, 0.851, 0.25], ["S", "4a", 0, 0, 0], ["S", "4c", 0, 0.433, 0.25], ["S", "8f", 0, 0.2665, 0.6184]], "relaxed_in": "r²SCAN+rVV10", "starting_structure": "a calculated one from the Alexandria database"}, "values": {"plasma_frequency_eV": 2.36, "rms_fermi_velocity_1e5_m_per_s": 5.87, "resistivity_times_mean_free_path_1e-16_ohm_m2": 56.9, "lowest_plasma_frequency_eV": 0.38, "highest_plasma_frequency_eV": 3.94, "resistivity_times_mean_free_path_along_best_axis_1e-16_ohm_m2": 21.5, "resistivity_times_mean_free_path_along_worst_axis_1e-16_ohm_m2": null}, "ground_state": {"method": "r²SCAN+rVV10", "program": "dft", "energy_above_hull_meV_per_atom": 109, "magnetic_order": "none"}, "notes_on_the_results": {"notes": ["The plasma frequency is 3.94 eV along a, 1.01 along b and 0.38 along c, with a root mean square of 2.36. On their own k-mesh, these sums have 0.15 states per eV and atom at the Fermi level.", "The resistivity times λ is 21.5 × 10⁻¹⁶ Ω m² along a, 181 along b and 1400 along c, with a harmonic mean of 56.9. A product of over 999 isn't given as a value, since it is only rough, and the k-mesh's noise can make it far too low.", "Its free electrons move almost only along one direction. Such a metal often opens a gap by a Peierls distortion, which needs a larger cell or less symmetry than the relaxation allows.", "The remaining notes are on the crystal's structure and ground state.", "Spin–orbit coupling takes the ground state's density of states at the Fermi level from 0.15 to 0.19 per eV per atom."]}, "run_times": {"this_property": ["r²SCAN+rVV10 single point with band energies, 5 runs (16 atoms, 108 k-points): from 8 s (bands at 50 k-points) to 32 s (bands at 258 k-points) on 16 vCPUs, summing to 2.0 min.", "BoltzTraP2, band interpolation and Boltzmann transport, 3 runs (16 atoms, 5 bands): from 2 s (50 irreducible k-points) to 3 s (258 irreducible k-points) on 4 vCPUs (AMD EPYC), summing to 7 s.", "Together these used 32 vCPU-minutes."]}}